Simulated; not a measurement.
{"formula": "C5H13N3O4S", "space_group": "P-1", "property": "band gap", "method": {"name": "HSE06, without phonons or spin–orbit coupling, but for the values that name the coupling", "program": "dft", "known_error": "In our tests on crystals of molecules or rare-gas atoms, HSE06's gap was 2 to 4.6 eV narrower than our G₀W₀'s and 3.8 narrower than one measured band gap, though 0.3 above one edge of absorption."}, "notes": ["HSE06's band edges were sought on its k-mesh, at points where the ground state's bands lie at or near their edges, and where its own levels pointed to a narrower gap. So a place that symmetry doesn't fix is usually taken from those bands, and is only rough.", "Coordinates of k are in the reciprocal axes of the conventional cell."], "structure": {"cell": {"a": 6.592, "b": 6.662, "c": 11.487, "alpha": 76.13, "beta": 82.68, "gamma": 69.33}, "sites": [["C", "2i", 0.1397, 0.2563, 0.4059], ["C", "2i", 0.2377, -0.0036, 0.5906], ["C", "2i", 0.2377, 0.082, 0.3483], ["C", "2i", 0.3297, 0.871, 0.4166], ["C", "2i", 0.3393, 0.6804, 0.7957], ["H", "2i", 0.0718, 0.3328, 0.5745], ["H", "2i", 0.0883, 0.5331, 0.2131], ["H", "2i", 0.107, 0.2995, 0.9561], ["H", "2i", 0.2131, 0.6663, 0.1146], ["H", "2i", 0.1951, 0.364, 0.0575], ["H", "2i", 0.2469, 0.5962, 0.766], ["H", "2i", 0.2377, 0.1102, 0.2517], ["H", "2i", 0.3081, 0.973, 0.0743], ["H", "2i", 0.3319, 0.6512, 0.8935], ["H", "2i", 0.4198, 0.7311, 0.2715], ["H", "2i", 0.491, 0.5454, 0.4077], ["H", "2i", 0.5079, 0.6264, 0.7627], ["H", "2i", 0.5244, 0.7806, 0.0633], ["O", "2i", 0.0463, 0.4548, 0.3561], ["O", "2i", 0.1172, 0.5772, 0.125], ["O", "2i", 0.2282, 0.2486, 0.0105], ["O", "2i", 0.3776, 0.8139, 0.1026], ["N", "2i", 0.1452, 0.2044, 0.5298], ["N", "2i", 0.3306, 0.828, 0.5395], ["N", "2i", 0.4217, 0.7013, 0.3626], ["S", "2i", 0.2205, 0.9718, 0.7461]], "relaxed_in": "r²SCAN+rVV10", "starting_structure": "a measured one from the Crystallography Open Database"}, "values": {"band_gap_eV": 4.2, "gap_type": "indirect", "valence_top_at": "zone-boundary point k = (0, 0, 0.5)", "conduction_bottom_at": "zone-boundary point k = (0.5, 0.5, 0.5)", "least_direct_gap_eV": 4.4, "least_direct_gap_at": "near k = (−0.43, 0.17, 0.49)", "band_gap_with_spin_orbit_eV": 4.2}, "ground_state": {"method": "r²SCAN+rVV10", "program": "dft", "energy_above_hull_meV_per_atom": 96, "band_gap_eV": 3.41, "magnetic_order": "none"}, "notes_on_the_results": {"notes": ["Spin–orbit coupling doesn't change the gap in r²SCAN on this structure, and so is taken not to change HSE06's.", "The remaining notes are on the crystal's structure and ground state.", "Its volume ends 8% smaller than in the measured structure from which it began. The calculation leaves out thermal and zero-point expansion."]}, "run_times": {"this_property": ["HSE06 single point with band energies (52 atoms, 12 k-points, bands at 8 k-points): 26 s on 16 vCPUs (AMD EPYC).", "r²SCAN single point, 2 runs (52 atoms): 9 s (24 k-points) and 14 s (90 k-points) on 16 vCPUs (AMD EPYC).", "r²SCAN single point with band energies, 3 runs (52 atoms, 24 k-points): from 10 s (bands at 15 k-points) to 21 s (bands at 114 k-points) on 16 vCPUs (AMD EPYC), summing to 43 s.", "r²SCAN+SOC single point with band energies (52 atoms, 24 k-points, with a search for the band edges over many further k-points): 21 s on 16 vCPUs (AMD EPYC).", "Together these used 30 vCPU-minutes.", "Of these, the runs added for a study of the band edges with spin–orbit coupling (methods run: r²SCAN, r²SCAN+SOC) used 23 vCPU-minutes.", "A calculation may also rest on runs that weren't added for it."]}}